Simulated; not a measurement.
{"formula": "Sr5CaAl2O8F2", "space_group": "Fmm2", "property": "point defect", "of": {"defect": "N on O's site", "site": ["O", "8c", 0, 0.1471, 0.4831]}, "method": {"name": "r²SCAN supercell at one k-point, searched from several starting structures in PBEsol, corrected for its size, and set against HSE06's band edges", "program": "VASP 6.6.1, with our DFT code for the band edges and the permittivity, and pydefect 0.10.1 for the correction", "known_error": "Twenty-four acceptors' levels were 0.26 eV from measured ones on average, and mostly too deep; formation energies were 0.5 eV off for Schottky and Frenkel pairs, nearly all in halides, and a like calculation of neutral oxygen vacancies was 0.8 eV off."}, "notes": ["Only the nearest neighbours are listed, so longer bonds may be left out.", "The remaining notes are on the crystal's structure and ground state.", "The gap in r²SCAN is typically 20 to 30% too narrow, by our tests."], "caution": "Some of these results are doubtful; see the notes after them.", "structure": {"cell": {"a": 9.514, "b": 11.077, "c": 9.41}, "sites": [["Sr", "4a", 0, 0, 0], ["Sr", "8b", 0.25, 0.25, 0.0903], ["Sr", "8d", 0.1678, 0, 0.3359], ["Ca", "4a", 0, 0, 0.6623], ["Al", "8c", 0, 0.2497, 0.3366], ["O", "8c", 0, 0.1471, 0.4831], ["O", "8c", 0, 0.1466, 0.1934], ["O", "16e", 0.1418, 0.1473, 0.8327], ["F", "8d", 0.2441, 0, 0.5872]], "relaxed_in": "r²SCAN", "starting_structure": "a calculated one from the Materials Project"}, "values": {"stable_charges": null, "transition_levels": null, "formation_energy_with_fermi_level_at_valence_band_top_eV": null, "formation_energy_with_fermi_level_in_mid_gap_eV": null}, "ground_state": {"method": "r²SCAN", "program": "our DFT code", "energy_above_hull_meV_per_atom": 9, "magnetic_order": "none"}, "notes_on_the_results": {"notes": ["Charges from +3 to −1 were calculated, in a supercell of 72 atoms whose images lie 9.5 Å apart. There, at one mean-value k-point, away from Γ, VASP relaxed 16 defect structures with PBEsol, and then, with r²SCAN, the best at each charge that the defect held. A relaxation stops, often at its first step in the second functional, once it is predicted to gain under 4 meV more in the first or 8 meV in the second, and that gain is counted. One that runs out of steps may have up to 50 meV left. The size correction (after Kumagai and Oba) uses a static permittivity of 16.1 to 17.1 by axis. Of three sites it is on the one that is lowest at a charge of −1, by 0.06 and 0.13 eV in PBEsol. Its other charges were started only there, and on another site its levels may differ.", "The band edges are HSE06's, by our DFT code, 6.0 eV apart. Aligned by the mean electrostatic potential, HSE06's valence-band top lies 0.77 eV below r²SCAN's, and its conduction-band bottom 0.08 eV above r²SCAN's, whose gap is 5.14 eV with the supercell's settings. Unless it is said below, a deep level stays put while those edges move, so its depth changes by that edge's shift.", "The defect's levels aren't settled, since at a charge of +1 a run didn't finish or didn't settle.", "The study goes on without counting those runs of the defect, so none of the numbers below is settled. As the Fermi level rises through the gap, the defect's charge goes from +2 to +1, then 0, then −1. (+2/+1) lies 1.18 eV above the valence-band top and 4.82 eV below the conduction-band bottom. (+1/0) lies 1.47 eV above the valence-band top and 4.52 eV below the conduction-band bottom. (0/−1) lies 2.61 eV above the valence-band top and 3.38 eV below the conduction-band bottom. A missing state could only deepen the acceptor level.", "At a charge of −1, it has 1 Al at 1.82 Å, 1 Ca at 2.29 Å and 4 Sr at 2.67 Å, where O had 1 Al at 1.79 Å, 1 Ca at 2.35 Å and 4 Sr at 2.67 to 2.82 Å. At a charge of 0, with one unpaired electron and 77% of the atoms' spin on one N, it has 1 Al at 1.87 Å, 1 Ca at 2.44 Å and 2 Sr at 2.76 Å, where O had 1 Al at 1.79 Å, 1 Ca at 2.35 Å and 2 Sr at 2.67 Å. At a charge of +1, it has 1 O at 1.59 Å and 1 Al at 1.90 Å, where O had 1 Al at 1.79 Å, 1 Ca at 2.35 Å and 2 Sr at 2.67 Å (of which 2 Sr are now 3.24 Å away and 1 Ca is now 2.57 Å away), and lies 0.7 Å off the site, and one O atom has moved 0.8 Å towards the defect's site. At a charge of +2, with one unpaired electron and 67% of the atoms' spin on one N, it has 1 O at 1.41 Å, where O had 1 Al at 1.79 Å, 1 Ca at 2.35 Å and 2 Sr at 2.67 Å (of which 2 Sr are now 3.38 Å away, 1 Ca is now 2.71 Å away and 1 Al is now 1.99 Å away), and lies 0.8 Å off the site, and one O atom has moved 0.8 Å towards the defect's site.", "Formation energy, not settled: 1.49 eV with the Fermi level in mid-gap (−0.77 eV at the valence-band top and −1.51 eV at the conduction-band bottom), under the conditions of growth that favour the defect most, with chemical potentials, counted from the elements at 0 K, of −1.03 eV for N and −4.28 eV for O, in equilibrium with N₂ gas at 1000 K and 1 bar, solid SrF₂ from the Materials Project, solid Sr₂Al₃O₆F (structure by analogy), solid Sr₃AlO₄F from the Materials Project and solid AlN from the Materials Project. Where the energy is below zero, the defect would form until it had moved the Fermi level. These energies put the crystal 9 meV per atom above its competing phases of other formulas, which is within the functional's error, so it is taken as level with them, which narrows the chemical potentials' range or fixes them.", "At a charge of 0 the defect can capture an electron from the conduction-band bottom, which frees 3.38 eV. Its luminescence isn't settled, since its levels aren't, so these numbers are only for information. The atoms then move, by 3.0 amu^½ Å in mass-weighted distance, and give 1.32 eV to phonons, so the emission peaks at 2.06 eV. Of that relaxation, 0.50 eV is the correction for the cell's size, mostly for the ions' polarisation beyond it. The motion and its forces are only those within the cell. By the forces that set off that motion, the phonons' mean energy is 54 meV, and so the Huang–Rhys factor is 24. That makes the band 0.63 eV wide at half its height in the cold, and 0.71 eV at 300 K. The two states' parabolas cross 0.81 eV up, which is the classical barrier to capture without light. Any error in HSE06's gap passes into these energies.", "At a charge of +1 at least one starting structure didn't settle, or rearranged the whole cell, and is left out."]}, "run_times": {"this_property": ["Our DFT code, r²SCAN single point (18 atoms, 36 k-points): 14 s on 4 vCPUs (Intel Xeon).", "Our DFT code, HSE06 single point with band energies (18 atoms, 3×3×3 k-mesh, bands at 2 k-points): 69 s on 16 vCPUs (Intel Xeon).", "Our DFT code, r²SCAN single point with band energies (18 atoms, 75 k-points, bands at 4 k-points): 16 s on 4 vCPUs (Intel Xeon).", "Our DFT code, r²SCAN DFPT Γ-point phonons, permittivity and Born charges with their ground state (18 atoms, 36 k-points, further k-points of its own for the field's response): 35 s on 16 vCPUs (AMD EPYC).", "pydefect, finite-size charge corrections, 19 runs: 2 to 3 s each on 4 vCPUs, summing to 45 s.", "Its runs, timed or not, include those on the perfect crystal, and any on an element, but not those behind its hull of competing phases."]}}